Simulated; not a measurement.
{"formula": "Ba6PtAuIn", "space_group": "P312", "property": "a calculation that gave no result", "of": {"calculation": "relaxation and ground state"}, "method": {"name": "r²SCAN", "program": "dft"}, "structure": {"cell": {"a": 8.245, "c": 7.733}, "sites": [["Ba", "6l", 0.0162, 0.3214, 0.762], ["Pt", "1a", 0, 0, 0], ["Au", "1c", "1/3", "2/3", 0], ["In", "1f", "2/3", "1/3", 0.5]], "relaxed_in": null, "starting_structure": "a calculated one from the Alexandria database"}, "notes_on_the_results": {"notes": ["The electrons settled in another state when the bands were calculated."]}, "run_times": {"relaxation_and_ground_state": ["The learned potential PET-MAD, first guess at the structure, which DFT may not use (9 atoms): 8 s on 4 vCPUs (AMD EPYC).", "r²SCAN single point, 5 runs (9 atoms): from 17 s (96 k-points, light settings) to 65 s (96 k-points, spin-polarised, light settings) on 4 vCPUs, summing to 3.4 min.", "r²SCAN single point, 3 runs (18 atoms, 48 k-points, spin-polarised, light settings): 60 to 70 s each on 16 vCPUs (AMD EPYC), summing to 3.3 min.", "r²SCAN relaxation, 4 runs (9 atoms): from 21 s (252 k-points, 4 steps) to 2.3 min (252 k-points, spin-polarised, 4 steps) on 16 vCPUs (AMD EPYC), summing to 4.9 min.", "r²SCAN single point with band energies, 2 runs (9 atoms, 252 k-points, bands at 81 k-points, spin-polarised): 79 to 83 s each on 16 vCPUs (AMD EPYC).", "r²SCAN single point with band energies, 2 runs (9 atoms, 252 k-points, bands at 81 k-points, spin-polarised): 8.4 to 12 min each on 16 vCPUs (AMD EPYC).", "Together these used 8.7 vCPU-hours."]}}